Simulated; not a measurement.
{"material": "amorphous SiO₂/largely crystalline HfO₂ with an oxide layer of 75% In and 25% La", "family": "dipole layers between amorphous silica and largely crystalline hafnia", "design": {"dopant": "La", "codopant": "In", "share": 75}, "added_cations_1e14_per_cm2": {"In": 5.44, "La": 1.81}, "method": "Learned potentials made this structure. NEP89 quenched the two films, and PET-MAD relaxed them, and then, with every mass set to 25 u, melted the middle of the stack at 5000 K, held it at 3200 K for 4.5 ps, cooled it to 1400 K in 9 ps and then to 100 K, and relaxed it. r²SCAN at 500 eV (PAW, Γ point, dipole correction) then relaxed it for up to 12 steps, towards 0.12 eV/Å. Atoms tagged 0 stayed where the potentials put them, and those tagged 2 moved as one body. The undoped stacks' and crystalline oxides' values were calculated beforehand in the DFT code, with the same PAW files. A threshold shift is the vacuum step of a blank, which is the same stack with a layer of HfO₂, less this stack's.", "check_against_measurements": "This method missed its check: for six elements, differences between mean shifts were 0.32 V off, where 0.25 was allowed and predicting no change gives 0.44. That supports a large change's direction, and not its size. The other quantities are unchecked. No measured shift was compared for In.", "limits": "There is no silicon channel, gate metal or fixed charge, and the layer was put at the interface by hand. The potentials have no explicit long-range electrostatics. PET-MAD's energies favour large dipoles more than r²SCAN's do, so it probably exaggerates differences between layers. The slab's free faces can set its gap. The melt's height is fixed by an assumed volume for each oxide, which the added thickness mostly repeats.", "note": "This is one small glass. Its step scatters from glass to glass by 0.6 to 1.2 V, depending on the layer, so only the mean of many is a prediction. A state's shares are as the DFT code divides it among the atoms, and another division would give other shares.", "zero_of_the_shifts": "The blank only adds HfO₂ to HfO₂, which should shift nothing, yet its vacuum step lies 0.26 ± 0.05 V from that of the stack with no layer, for an unknown cause. So the zero of these shifts is unsure by about that much, and those from the blank were mostly more negative than the measured ones. This layer's mean shift is negative from the blank and positive from the stack with no layer, so the calculation doesn't show which way it moves a threshold.", "threshold_shift_of_all_cells_V": {"mean": -0.252, "standard_error": 0.069, "cells": 127, "mean_from_the_stack_with_no_layer": 0.016}, "r2SCAN": {"vacuum_step_hafnia_less_silica_eV": -1.561, "slab_gap_eV": 3.778, "highest_filled_state_shares": {"Si": 0.0, "O": 0.95, "Hf": 0.04, "In": 0.01, "La": 0.0}, "lowest_empty_state_shares": {"Si": 0.03, "O": 0.56, "Hf": 0.07, "In": 0.31, "La": 0.02}, "threshold_shift_V": 0.052, "largest_force_left_eV_per_angstrom": 0.506, "dopants": {"In": {"effective_coordination_number": 4.6, "oxygen_bond_angstrom": 2.102, "share_of_its_oxygens_on_Si": 0.52, "share_of_its_oxygens_on_Hf": 0.52}, "La": {"effective_coordination_number": 5.02, "oxygen_bond_angstrom": 2.428, "share_of_its_oxygens_on_Si": 0.67, "share_of_its_oxygens_on_Hf": 0.42}}, "Si_O_Si_bridges": 42, "oxygens_on_one_Si": 13, "O_O_bonds": 0}, "structure_from_the_learned_potentials": {"cell_angstrom": [10.5, 10.5, 29.0], "elements": "Si O O O O O O Si O Si O O Si O Si Si O O O O O O O Si O Si Si Si O Si O O Si O Si O O O Si Si O O O O O O Si Si O O O O O O Si Si O O O O O Si Si O O O O Si O Si O Si O Hf Hf O Hf Hf Hf O O Hf Hf O O Hf Hf O Hf O O O O O O O Hf O Hf Hf O O O Hf O O O O O O Hf O O Hf O O O Hf O O O Hf O O O Hf O Hf O O O O O O O Hf Hf O Hf Hf O O O O O In La O O In O In In In O La O O O O In O O O", "tags": "00010101010100010110011010101001110000010110100111100011001011001011111012222121222122121121212221111221221122111111122222211221112121211221211111111111111111111111", "positions_angstrom": [[4.192, 7.309, 6.215], [10.113, 2.678, 6.891], [5.676, 0.878, 5.093], [2.559, 5.544, 10.573], [7.445, 2.252, 6.598], [9.838, 5.359, 12.817], [2.158, 2.069, 6.369], [5.644, 7.98, 12.82], [2.629, 6.923, 5.987], [0.381, 2.599, 14.281], [1.363, 6.406, 8.315], [5.18, 8.458, 10.184], [7.486, 5.762, 8.549], [6.693, 7.176, 8.436], [5.198, 10.013, 5.912], [8.531, 0.309, 9.782], [8.448, 8.192, 6.348], [7.43, 5.234, 10.113], [9.577, 7.45, 16.944], [10.499, 6.681, 5.947], [5.989, 3.708, 5.225], [3.682, 3.229, 10.086], [2.329, 8.213, 9.901], [3.377, 1.341, 7.165], [1.787, 6.489, 13.151], [1.363, 6.176, 6.687], [0.665, 0.719, 11.688], [5.959, 2.256, 5.975], [5.093, 4.564, 11.612], [1.162, 3.162, 7.051], [6.44, 9.789, 6.933], [7.446, 4.34, 12.618], [1.669, 6.78, 9.884], [9.878, 0.265, 10.766], [8.837, 1.728, 7.195], [5.156, 6.067, 5.855], [8.263, 9.516, 8.751], [6.666, 4.734, 7.595], [5.213, 7.354, 9.053], [8.665, 4.653, 13.656], [4.788, 8.552, 5.308], [6.549, 1.398, 13.209], [4.814, 5.794, 9.444], [4.737, 2.256, 7.075], [7.256, 0.529, 10.751], [1.644, 3.34, 8.606], [6.424, 5.077, 6.001], [6.245, 0.31, 12.002], [0.264, 1.44, 13.126], [1.7, 3.518, 14.069], [9.408, 3.342, 14.282], [8.926, 6.031, 7.866], [8.643, 1.626, 8.803], [3.774, 10.405, 6.581], [3.98, 4.804, 10.392], [6.613, 5.242, 11.534], [4.245, 7.67, 7.812], [7.83, 5.786, 5.5], [5.862, 7.578, 14.403], [1.404, 4.589, 6.364], [10.196, 7.858, 13.448], [0.28, 6.627, 12.518], [8.938, 6.659, 6.355], [8.978, 0.225, 6.583], [1.686, 10.027, 12.116], [2.813, 1.052, 8.662], [0.361, 6.802, 10.908], [2.41, 2.344, 9.607], [1.542, 1.826, 10.855], [5.743, 8.546, 15.739], [6.399, 6.752, 12.058], [8.029, 9.513, 7.141], [4.457, 8.066, 16.595], [9.537, 1.414, 23.481], [4.289, 9.248, 22.38], [0.79, 7.809, 23.904], [6.038, 1.413, 23.481], [1.006, 7.726, 17.417], [9.537, 6.664, 23.48], [2.439, 4.004, 17.98], [2.539, 8.131, 22.087], [7.787, 9.251, 22.383], [2.538, 6.661, 23.477], [3.286, 1.466, 18.839], [0.784, 5.368, 23.846], [0.788, 3.997, 22.378], [7.864, 2.918, 18.169], [7.783, 5.37, 23.853], [2.388, 10.472, 19.705], [0.692, 9.481, 20.338], [7.789, 2.563, 23.907], [8.663, 9.892, 14.963], [6.038, 2.883, 22.092], [4.353, 9.706, 20.186], [7.789, 7.812, 23.907], [4.287, 7.809, 23.906], [7.786, 4.0, 22.381], [9.695, 3.82, 18.232], [7.941, 8.201, 18.34], [6.252, 0.428, 19.751], [7.791, 9.514, 20.234], [2.538, 2.881, 22.086], [4.286, 2.56, 23.906], [4.516, 8.289, 18.6], [7.783, 0.121, 23.856], [9.526, 0.162, 21.896], [6.24, 7.164, 19.017], [4.5, 4.904, 14.72], [0.79, 2.559, 23.905], [2.533, 0.157, 21.895], [2.518, 5.173, 19.709], [7.087, 7.882, 16.446], [5.938, 2.146, 18.546], [4.163, 2.835, 17.698], [6.428, 3.164, 15.461], [4.916, 4.779, 17.569], [6.535, 9.309, 12.571], [0.788, 9.247, 22.379], [9.536, 8.135, 22.092], [6.033, 0.16, 21.896], [0.784, 0.118, 23.848], [4.288, 3.998, 22.378], [2.534, 5.406, 21.894], [8.082, 1.538, 19.7], [0.646, 1.102, 18.902], [6.038, 6.661, 23.48], [6.032, 5.41, 21.894], [5.907, 5.256, 19.417], [8.39, 1.613, 16.751], [8.868, 6.996, 19.53], [4.288, 0.118, 23.851], [7.271, 4.818, 17.696], [6.039, 8.134, 22.092], [9.3, 9.721, 18.107], [9.525, 5.41, 21.895], [6.204, 5.018, 15.924], [9.584, 0.158, 19.832], [9.537, 2.885, 22.092], [2.538, 1.412, 23.478], [9.657, 5.26, 19.737], [4.287, 5.367, 23.85], [8.037, 5.643, 14.812], [7.722, 4.31, 20.13], [0.82, 4.155, 20.339], [3.818, 2.225, 15.91], [8.773, 7.768, 15.03], [4.552, 2.652, 13.86], [4.05, 8.279, 12.738], [0.544, 1.931, 15.796], [3.521, 9.433, 10.968], [0.957, 6.311, 18.923], [2.504, 5.307, 14.719], [9.972, 0.163, 16.35], [7.216, 0.94, 15.139], [3.86, 6.622, 19.465], [2.045, 8.693, 14.136], [6.16, 9.646, 18.28], [4.662, 0.559, 11.691], [5.666, 10.102, 15.392], [2.504, 8.917, 18.423], [0.879, 2.766, 17.759], [1.869, 6.775, 15.959], [1.031, 9.354, 16.075], [4.308, 4.127, 20.179]]}, "structure_after_r2SCAN": {"cell_angstrom": [10.5, 10.5, 29.0], "elements": "Si O O O O O O Si O Si O O Si O Si Si O O O O O O O Si O Si Si Si O Si O O Si O Si O O O Si Si O O O O O O Si Si O O O O O O Si Si O O O O O Si Si O O O O Si O Si O Si O Hf Hf O Hf Hf Hf O O Hf Hf O O Hf Hf O Hf O O O O O O O Hf O Hf Hf O O O Hf O O O O O O Hf O O Hf O O O Hf O O O Hf O O O Hf O Hf O O O O O O O Hf Hf O Hf Hf O O O O O In La O O In O In In In O La O O O O In O O O", "tags": "00010101010100010110011010101001110000010110100111100011001011001011111012222121222122121121212221111221221122111111122222211221112121211221211111111111111111111111", "positions_angstrom": [[4.192, 7.309, 6.215], [10.113, 2.678, 6.891], [5.676, 0.878, 5.093], [2.598, 5.667, 10.551], [7.445, 2.252, 6.598], [9.695, 5.265, 12.525], [2.158, 2.069, 6.369], [5.529, 7.981, 12.22], [2.629, 6.923, 5.987], [0.268, 2.57, 14.137], [1.363, 6.406, 8.315], [5.101, 8.346, 10.294], [7.486, 5.762, 8.549], [6.693, 7.176, 8.436], [5.198, 10.013, 5.912], [8.471, 0.319, 9.756], [8.448, 8.192, 6.348], [7.483, 5.068, 10.015], [9.172, 7.213, 16.556], [10.499, 6.681, 5.947], [5.989, 3.708, 5.225], [3.577, 3.251, 10.185], [2.249, 8.306, 9.729], [3.377, 1.341, 7.165], [1.647, 6.254, 13.217], [1.363, 6.176, 6.687], [0.554, 0.661, 11.64], [5.959, 2.256, 5.975], [5.061, 4.609, 11.534], [1.162, 3.162, 7.051], [6.44, 9.789, 6.933], [7.339, 4.199, 12.466], [1.655, 6.844, 9.844], [9.782, 0.196, 10.736], [8.837, 1.728, 7.195], [5.156, 6.067, 5.855], [8.263, 9.516, 8.751], [6.666, 4.734, 7.595], [5.213, 7.354, 9.053], [8.581, 4.577, 13.448], [4.788, 8.552, 5.308], [6.23, 1.459, 13.004], [4.818, 5.763, 9.345], [4.737, 2.256, 7.075], [7.142, 0.661, 10.605], [1.644, 3.34, 8.606], [6.424, 5.077, 6.001], [6.059, 0.385, 11.769], [0.074, 1.424, 12.998], [1.591, 3.474, 13.936], [9.327, 3.345, 14.169], [8.926, 6.031, 7.866], [8.643, 1.626, 8.803], [3.774, 10.405, 6.581], [3.947, 4.847, 10.33], [6.62, 5.18, 11.386], [4.245, 7.67, 7.812], [7.83, 5.786, 5.5], [5.826, 7.468, 13.827], [1.404, 4.589, 6.364], [10.086, 7.757, 13.266], [0.229, 6.509, 12.447], [8.938, 6.659, 6.355], [8.978, 0.225, 6.583], [1.585, 10.009, 12.103], [2.813, 1.052, 8.662], [0.384, 6.82, 10.86], [2.365, 2.325, 9.613], [1.462, 1.763, 10.81], [5.453, 8.303, 15.172], [6.498, 6.753, 11.653], [8.029, 9.513, 7.141], [4.096, 7.807, 15.928], [9.293, 1.278, 22.864], [4.045, 9.111, 21.764], [0.546, 7.672, 23.288], [5.794, 1.276, 22.865], [0.486, 7.861, 17.192], [9.293, 6.527, 22.863], [2.204, 4.143, 17.178], [2.295, 7.995, 21.471], [7.543, 9.114, 21.767], [2.294, 6.524, 22.86], [2.809, 1.633, 18.183], [0.541, 5.232, 23.23], [0.544, 3.861, 21.762], [7.524, 2.916, 17.513], [7.539, 5.234, 23.237], [2.109, 10.496, 19.119], [0.483, 9.329, 19.697], [7.545, 2.426, 23.291], [8.217, 9.718, 14.617], [5.794, 2.747, 21.475], [4.096, 9.716, 19.54], [7.545, 7.676, 23.291], [4.043, 7.673, 23.289], [7.543, 3.864, 21.765], [9.389, 3.705, 17.616], [7.618, 8.028, 17.855], [6.011, 0.316, 19.144], [7.517, 9.391, 19.639], [2.294, 2.744, 21.47], [4.042, 2.423, 23.289], [4.181, 8.272, 17.959], [7.539, -0.015, 23.239], [9.282, 0.025, 21.28], [5.828, 7.172, 18.608], [4.307, 4.834, 14.51], [0.546, 2.423, 23.288], [2.29, 0.02, 21.278], [2.265, 5.196, 19.101], [6.647, 7.528, 16.039], [5.606, 2.056, 18.088], [3.999, 2.849, 17.14], [6.398, 3.242, 15.604], [4.715, 4.809, 17.225], [6.369, 9.383, 12.272], [0.545, 9.111, 21.763], [9.293, 7.999, 21.476], [5.789, 0.024, 21.279], [0.541, -0.018, 23.232], [4.044, 3.862, 21.762], [2.291, 5.27, 21.278], [7.812, 1.4, 19.011], [0.355, 1.079, 18.558], [5.794, 6.524, 22.864], [5.788, 5.273, 21.277], [5.751, 5.243, 19.025], [8.073, 1.395, 16.296], [8.377, 6.831, 19.163], [4.044, -0.018, 23.235], [7.112, 5.009, 17.398], [5.795, 7.998, 21.476], [9.203, 9.445, 17.609], [9.282, 5.274, 21.278], [6.035, 5.164, 15.635], [9.29, 0.062, 19.251], [9.294, 2.749, 21.476], [2.294, 1.275, 22.862], [9.348, 5.156, 19.11], [4.044, 5.231, 23.234], [7.895, 5.581, 14.527], [7.473, 4.097, 19.618], [0.601, 3.984, 19.656], [3.863, 2.078, 15.383], [8.492, 7.662, 14.599], [4.181, 2.759, 13.327], [3.917, 8.23, 12.475], [0.389, 1.829, 15.59], [3.307, 9.514, 10.881], [0.561, 6.299, 18.575], [2.289, 5.155, 15.03], [9.649, 0.12, 15.802], [6.748, 0.738, 14.871], [3.367, 6.773, 18.947], [2.061, 8.47, 14.101], [5.91, 9.565, 17.638], [4.498, 0.633, 11.36], [5.259, 9.869, 14.954], [2.272, 9.062, 17.762], [0.72, 2.766, 17.511], [1.54, 6.814, 15.929], [0.64, 9.278, 15.654], [4.031, 4.12, 19.605]]}, "run_times": ["melt and quench of 2 cells with the learned potential PET-MAD, 64 runs (164 atoms): 2,007 to 5,425 s each on 4 vCPUs (AMD EPYC, Intel Xeon).", "r²SCAN relaxation, 127 runs (164 atoms): 134 to 1,088 s each on 16 vCPUs (AMD EPYC, Intel Xeon).", "HSE06 single point, 4 runs (164 atoms): 428 to 749 s each on 16 vCPUs (AMD EPYC)."]}